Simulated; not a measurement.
{"formula": "Sr2Ta2O7", "space_group": "Cmcm", "property": "core-level shift in X-ray photoemission", "of": {"line": "Sr 3d", "reference": "strontium, in space group 225"}, "method": {"name": "r²SCAN without spin–orbit coupling, with a core electron taken out of one atom in a supercell of 132 atoms, and the valence electrons relaxed (ΔSCF). Our own script subtracts the reference crystal's result", "program": "VASP 6.6.1, with our DFT code and pydefect 0.10.1 for a charged supercell's images", "known_error": "In our tests on 16 lines of oxides with a gap, 11 shifts were 0.4 to 1.5 eV above the measured ones, by 1.1 on average, and the others, which were Ti's and those of the narrow-gap Bi₂O₂Se, were up to 0.8 below them."}, "notes": ["The hole leaves the supercell charged. The screening part includes a correction of +0.40 eV for its periodic images, with the electrons' permittivity of 3.9 to 4.2 that our DFT code gives in r²SCAN.", "Counted from the valence band's top, as the known error's measurements of such crystals are too, a shift tells as much of that top as of the atom's charge. Counted from the Fermi level, as most spectra are, the line would lie higher by up to that top's real distance from the conduction band. The top is r²SCAN's, whose error differs between kinds of state, so a small shift between two crystals with unlike tops may be the functional's.", "The sites of Sr are numbered as the structure lists them, and a value without a site is the mean over its atoms.", "A positive shift is a higher binding energy than the reference's. The initial-state part is from the level's depth in the ground state, and the screening part is positive where the hole is screened less well than in the reference. Satellites, vibrations and surfaces are left out.", "The level's depth is from the crystal's own cell, and the screening part from two runs of the supercell with the same settings, with the hole and without. There the hole's atom is a species of its own, and the others may have softer PAW files.", "The reference was calculated at its measured structure.", "The remaining notes are on the crystal's structure and ground state.", "In a wide-gap oxide of Ti, V, Nb, Ta, Mo or W, the gap in r²SCAN is typically 0 to 15% below the measured edge of absorption, by our tests."], "values": {"binding_energy_from_the_valence_band_top_eV": 131.28, "binding_energy_shift_eV": -2.92, "initial_state_part_eV": -4.69, "screening_part_eV": 1.77, "binding_energy_from_the_valence_band_top_by_site_eV": {"Sr1": 131.03, "Sr2": 131.54}, "binding_energy_shift_by_site_eV": {"Sr1": -3.17, "Sr2": -2.66}, "initial_state_part_by_site_eV": {"Sr1": -5.01, "Sr2": -4.37}, "screening_part_by_site_eV": {"Sr1": 1.84, "Sr2": 1.71}, "counted_from": "the valence band's top", "reference_counted_from": "the Fermi level"}, "structure": {"cell": {"a": 3.958, "b": 27.316, "c": 5.702}, "sites": [["Sr", "4c", 0, 0.2865, 0.25], ["Sr", "4c", 0, 0.5533, 0.25], ["Ta", "4c", 0, 0.1597, 0.25], ["Ta", "4c", 0, 0.945, 0.25], ["O", "4a", 0, 0, 0], ["O", "4c", 0, 0.453, 0.25], ["O", "4c", 0, 0.6493, 0.25], ["O", "8f", 0, 0.0992, 0.0079], ["O", "8f", 0, 0.2063, 0.0119]], "relaxed_in": "r²SCAN", "starting_structure": "a calculated one from the Materials Project"}, "ground_state": {"method": "r²SCAN", "program": "our DFT code", "energy_above_hull_meV_per_atom": 0, "magnetic_order": "none"}, "run_times": {"this_property": ["Our DFT code, r²SCAN DFPT permittivity and Born charges with their ground state (22 atoms, 40 k-points, further k-points of its own for the field's response): 14 s on 16 vCPUs (AMD EPYC).", "pydefect, image-charge correction: 2 s on 4 vCPUs (AMD EPYC).", "Its runs, timed or not, include those on its reference."]}}